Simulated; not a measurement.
{"formula": "Mg2Pd2CuZn5", "space_group": "P4/mbm", "property": "relaxed structure and formation energy", "method": {"name": "r²SCAN", "program": "dft", "known_error": "On alloys and other crystals with few anions or none in our tests, it missed measured formation enthalpies by 0.05 eV per atom and volumes by 1.5% on average. Its competing phases and elements may have used any of our builds. Put on one zero, their energies agreed within 0.13 meV per atom in nine of ten, but about one magnetic run in fifty ended in another state."}, "notes": ["A learned potential took the relaxation's first steps, and DFT finished it. No distortion of lower symmetry was looked for, except any that an order of spins or orbitals brings, so the crystal may be unstable against one.", "The hull is built from a list of measured and predicted phases of these elements, in the same method. Most of those were relaxed by a learned potential and then loosely by DFT, which in a few left the potential's cell as it was.", "In our tests the cohesive energies of 22 transition metals missed by 0.4 eV per atom on average, and a compound carries its elements' errors in proportion.", "The states at the Fermi level are averaged over about 0.1 eV.", "A label such as Zn1 counts that element's sites, in the structure's order.", "Our list of phases has no other structure of this formula, so none was compared."], "structure": {"cell": {"a": 8.981, "c": 3.864}, "sites": [["Mg", "4g", 0.1716, 0.6716, 0], ["Pd", "4g", 0.3748, 0.8748, 0], ["Cu", "2a", 0, 0, 0], ["Zn", "2c", 0, 0.5, 0.5], ["Zn", "8j", 0.0699, 0.1918, 0.5]], "relaxed_in": "r²SCAN", "before_relaxation": {"source": "a calculated one from the Alexandria database", "space_group": "P4/mbm", "cell": {"a": 9.026, "c": 3.986}, "sites": [["Mg", "4g", 0.1717, 0.6717, 0], ["Pd", "4g", 0.3754, 0.8754, 0], ["Cu", "2a", 0, 0, 0], ["Zn", "2c", 0, 0.5, 0.5], ["Zn", "8j", 0.0729, 0.1926, 0.5]]}}, "values": {"formation_energy_eV_per_atom": -0.28, "energy_above_hull_meV_per_atom": 107, "cohesive_energy_eV_per_atom": 2.57, "band_gap_eV": 0.0, "states_at_fermi_level_per_eV_per_atom": 0.3, "unenhanced_sommerfeld_coefficient_mJ_per_K2_per_mol_of_atoms": 0.72, "density_g_per_cm3": 6.95, "volume_Å3_per_atom": 15.59, "magnetic_order": "none", "dimensions_of_bonding": 3, "is_polar": false, "nearest_neighbours_Å": {"Pd–Zn": 2.5, "Mg–Pd": 2.58, "Cu–Zn": 2.66}, "neighbours": {"Mg": "3 Pd (1 at 2.58 and 2 at 2.70 Å), 10 Zn (2 at 2.91, 4 at 3.03 and 4 at 3.15 Å) and 2 Cu at 3.33 Å", "Pd": "6 Zn (2 at 2.50 and 4 at 2.59 Å) and 3 Mg (1 at 2.58 and 2 at 2.70 Å)", "Cu": "8 Zn at 2.66 Å and 4 Mg at 3.33 Å", "Zn1": "4 Pd at 2.50 Å, 4 Zn at 2.84 Å and 4 Mg at 2.91 Å", "Zn2": "2 Pd at 2.59 Å, 4 Zn (2 at 2.59, 1 at 2.84 and 1 at 3.03 Å), 2 Cu at 2.66 Å and 4 Mg (2 at 3.03 and 2 at 3.15 Å)"}, "shortest_distances_of_other_pairs_Å": {"Pd–Pd": 3.18, "Pd–Cu": 3.55, "Mg–Mg": 3.86, "Cu–Cu": 3.86}, "lowest_mixture_of_other_formulas": [{"formula": "Mg2PdZn3", "space_group": "R-3m", "share_of_atoms": 0.51, "formation_energy_eV_per_atom": -0.409, "structure_is_from": "Alexandria"}, {"formula": "Cu5Zn8", "space_group": "I-43m", "share_of_atoms": 0.26, "formation_energy_eV_per_atom": -0.126, "structure_is_from": "the Materials Project"}, {"formula": "MgPd4Zn3", "space_group": "P4/mmm", "share_of_atoms": 0.22, "formation_energy_eV_per_atom": -0.634, "structure_is_from": "Alexandria"}, {"formula": "MgPd2Zn", "space_group": "P4/mmm", "share_of_atoms": 0.01, "formation_energy_eV_per_atom": -0.67, "structure_is_from": "OQMD"}], "energy_above_that_mixture_meV_per_atom": 107}, "notes_on_the_results": {"notes": ["The formation energy is relative to hcp Mg, fcc Pd (ferromagnetic in r²SCAN, unlike the real metal; the moments lower that metal by about 10 meV per Pd atom), fcc Cu and hcp Zn.", "No lower state came from starting with parallel or opposed spins."]}, "run_times": {"relaxation_and_ground_state": ["The learned potential PET-MAD, first guess at the structure, which DFT may not use (20 atoms): 20 s on 4 vCPUs (Intel Xeon).", "r²SCAN single point, 5 runs (20 atoms): from 30 s (108 k-points, light settings) to 53 s (108 k-points, spin-polarised, light settings) on 4 vCPUs (Intel Xeon), summing to 3.2 min.", "r²SCAN single point, 6 runs: from 11 s (20 atoms, 108 k-points, spin-polarised, light settings) to 50 s (40 atoms, 54 k-points, spin-polarised, light settings) on 16 vCPUs (Intel Xeon), summing to 2.6 min.", "r²SCAN relaxation, 2 runs (20 atoms, 5 steps): 19 s (126 k-points) and 31 s (288 k-points) on 16 vCPUs (Intel Xeon).", "r²SCAN single point with band energies (20 atoms, 126 k-points, bands at 93 k-points): 35 s on 16 vCPUs (Intel Xeon).", "Together these used 79 vCPU-minutes."]}}